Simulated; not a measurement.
{"material": "amorphous SiO₂/largely crystalline HfO₂ with an oxide layer of 75% Tl and 25% Sc", "family": "dipole layers between amorphous silica and largely crystalline hafnia", "design": {"dopant": "Sc", "codopant": "Tl", "share": 75}, "added_cations_1e14_per_cm2": {"Sc": 1.81, "Tl": 5.44}, "method": "Learned potentials made this structure. NEP89 quenched the two films, and PET-MAD relaxed them, and then, with every mass set to 25 u, melted the middle of the stack at 5000 K, held it at 3200 K for 4.5 ps, cooled it to 1400 K in 9 ps and then to 100 K, and relaxed it. r²SCAN at 500 eV (PAW, Γ point, dipole correction) then relaxed it for up to 12 steps, towards 0.12 eV/Å. Atoms tagged 0 stayed where the potentials put them, and those tagged 2 moved as one body. The undoped stacks' and crystalline oxides' values were calculated beforehand in the DFT code, with the same PAW files. A threshold shift is the vacuum step of a blank, which is the same stack with a layer of HfO₂, less this stack's.", "check_against_measurements": "This method missed its check: for six elements, differences between mean shifts were 0.32 V off, where 0.25 was allowed and predicting no change gives 0.44. That supports a large change's direction, and not its size. The other quantities are unchecked. Measured with Sc alone, in other stacks: −0.05 V for a whole film of its oxide, with fixed charge taken out (Adachi et al., ECS Transactions 11(4), 157, 2007). No measured shift was compared for Tl.", "limits": "There is no silicon channel, gate metal or fixed charge, and the layer was put at the interface by hand. The potentials have no explicit long-range electrostatics. PET-MAD's energies favour large dipoles more than r²SCAN's do, so it probably exaggerates differences between layers. The slab's free faces can set its gap. The melt's height is fixed by an assumed volume for each oxide, which the added thickness mostly repeats.", "note": "This is one small glass. Its step scatters from glass to glass by 0.6 to 1.2 V, depending on the layer, so only the mean of many is a prediction. A state's shares are as the DFT code divides it among the atoms, and another division would give other shares.", "zero_of_the_shifts": "The blank only adds HfO₂ to HfO₂, which should shift nothing, yet its vacuum step lies 0.26 ± 0.05 V from that of the stack with no layer, for an unknown cause. So the zero of these shifts is unsure by about that much, and those from the blank were mostly more negative than the measured ones.", "threshold_shift_of_all_cells_V": {"mean": -1.043, "standard_error": 0.072, "cells": 125, "mean_from_the_stack_with_no_layer": -0.776}, "r2SCAN": {"vacuum_step_hafnia_less_silica_eV": 0.768, "slab_gap_eV": 3.235, "highest_filled_state_shares": {"O": 0.79, "Si": 0.01, "Hf": 0.03, "Tl": 0.17, "Sc": 0.0}, "lowest_empty_state_shares": {"O": 0.37, "Si": 0.04, "Hf": 0.0, "Tl": 0.59, "Sc": 0.0}, "threshold_shift_V": -2.692, "largest_force_left_eV_per_angstrom": 0.119, "dopants": {"Sc": {"effective_coordination_number": 4.68, "oxygen_bond_angstrom": 2.073, "share_of_its_oxygens_on_Si": 0.64, "share_of_its_oxygens_on_Hf": 0.82}, "Tl": {"effective_coordination_number": 3.07, "oxygen_bond_angstrom": 2.625, "share_of_its_oxygens_on_Si": 0.55, "share_of_its_oxygens_on_Hf": 0.64}}, "Si_O_Si_bridges": 40, "oxygens_on_one_Si": 16, "O_O_bonds": 0}, "structure_from_the_learned_potentials": {"cell_angstrom": [10.5, 10.5, 29.0], "elements": "O O O O O Si O Si O O O O Si O Si O Si O Si O O O O Si O Si Si Si O Si O O O Si O Si Si O Si Si O O Si O O Si O Si O O O O O O O Si Si O O O O Si O O O O O O Si O O Si O O O O Hf O Hf Hf Hf Hf O O O O O O O Hf O O O O O O Hf O Hf Hf O O O O O O Hf O O O O Hf O Hf O O O Hf O Hf O O O O Hf O O O O O Hf Hf Hf O O Hf Hf O O Hf O Hf Hf Hf Tl Tl Tl Tl Tl Sc O O Tl O O O Sc O", "tags": "11101000101010011001111111101001000111111101001000110011101000000100001011211122222121222121112122121111212211212121222222112212221211111211211211111111111111", "positions_angstrom": [[9.884, 4.884, 15.374], [2.277, 7.822, 10.018], [0.36, 5.57, 13.101], [7.817, 4.798, 8.058], [10.045, 3.301, 12.095], [1.522, 1.25, 6.307], [5.402, 3.393, 7.801], [4.64, 0.647, 6.438], [6.511, 1.073, 12.902], [2.52, 8.545, 5.487], [3.661, 4.497, 9.789], [1.077, 5.396, 6.788], [4.261, 0.876, 9.508], [9.558, 6.74, 8.019], [8.636, 4.002, 6.902], [9.564, 1.057, 9.536], [1.668, 7.733, 14.213], [3.071, 0.876, 6.193], [10.462, 2.067, 8.66], [2.598, 6.424, 14.627], [1.684, 8.164, 12.655], [7.879, 6.971, 9.921], [2.356, 8.794, 15.251], [8.682, 3.96, 11.465], [0.715, 9.811, 10.761], [1.152, 8.279, 11.116], [5.708, 0.406, 14.126], [1.106, 8.886, 6.204], [7.398, 2.94, 11.21], [4.436, 5.568, 5.806], [0.708, 10.421, 5.744], [0.882, 3.083, 9.575], [4.964, 9.688, 5.805], [10.241, 6.297, 6.6], [1.336, 2.779, 5.702], [6.053, 2.151, 11.776], [0.866, 4.11, 12.63], [4.956, 3.1, 12.522], [6.128, 5.432, 15.896], [9.746, 0.058, 10.884], [1.732, 3.558, 13.92], [9.165, 4.75, 10.098], [2.011, 4.146, 6.334], [8.63, 9.356, 10.493], [1.316, 8.785, 7.831], [4.153, 4.334, 8.286], [3.207, 2.036, 9.844], [5.995, 3.208, 6.277], [0.04, 7.7, 5.822], [4.352, 5.691, 7.427], [10.325, 7.377, 10.868], [9.479, 0.653, 12.285], [7.597, 3.036, 6.171], [9.241, 5.176, 5.932], [3.328, 10.05, 9.516], [2.385, 3.402, 10.117], [8.76, 7.811, 11.069], [9.753, 3.099, 7.643], [8.389, 7.67, 12.61], [5.626, 4.54, 5.412], [3.855, 8.33, 7.726], [4.02, 8.399, 6.096], [4.667, 7.1, 5.36], [5.421, 1.825, 5.673], [1.115, 1.322, 7.852], [5.486, 1.177, 10.533], [2.792, 3.655, 7.687], [5.012, 0.698, 8.023], [2.661, 8.774, 8.748], [3.067, 4.83, 5.292], [8.152, 5.035, 12.52], [8.626, 5.834, 8.988], [9.144, 5.703, 17.803], [2.107, 0.633, 20.079], [2.101, 2.082, 23.707], [4.416, 9.966, 13.903], [3.841, 10.263, 19.433], [2.48, 3.617, 16.353], [7.35, 8.479, 23.28], [2.099, 5.893, 22.184], [0.35, 8.48, 23.282], [0.351, 3.229, 23.282], [7.351, 7.006, 21.892], [9.032, 0.039, 20.021], [0.35, 9.731, 21.698], [3.845, 6.378, 17.783], [0.351, 1.758, 21.892], [5.601, 7.334, 23.706], [0.351, 4.481, 21.699], [6.752, 8.818, 16.46], [9.098, 9.773, 23.653], [5.161, 8.649, 19.543], [0.736, 3.462, 18.561], [0.329, 0.749, 18.02], [9.099, 2.082, 23.706], [10.297, 8.388, 18.394], [3.851, 8.479, 23.283], [7.349, 1.756, 21.892], [8.986, 6.21, 13.977], [5.6, 5.893, 22.184], [6.834, 10.135, 14.982], [1.863, 1.14, 15.652], [5.56, 5.932, 20.014], [0.188, 7.446, 14.834], [2.1, 7.332, 23.708], [6.538, 4.976, 17.407], [5.599, 0.644, 22.181], [9.1, 7.332, 23.707], [5.668, 0.571, 20.032], [2.105, 5.937, 20.026], [3.848, 4.479, 21.701], [0.391, 5.27, 19.108], [7.35, 9.73, 21.696], [3.78, 7.107, 19.542], [3.848, 9.729, 21.699], [5.728, 7.024, 15.82], [2.098, 9.774, 23.656], [2.099, 0.644, 22.182], [0.35, 7.007, 21.893], [9.1, 0.644, 22.181], [5.6, 2.083, 23.707], [5.599, 4.525, 23.658], [4.884, 4.622, 15.229], [7.384, 7.798, 18.453], [7.35, 3.228, 23.282], [3.85, 1.757, 21.893], [3.46, 0.85, 17.72], [3.85, 7.005, 21.896], [7.348, 4.48, 21.699], [2.097, 4.524, 23.659], [7.403, 5.925, 19.006], [9.1, 5.893, 22.183], [7.068, 9.597, 19.566], [4.862, 1.552, 15.057], [9.11, 5.702, 20.128], [3.455, 10.483, 15.67], [1.797, 2.0, 17.462], [9.1, 4.522, 23.655], [2.512, 8.718, 19.23], [0.457, 9.903, 19.466], [5.6, 9.774, 23.655], [1.341, 4.976, 15.466], [9.906, 7.245, 16.885], [3.85, 3.228, 23.283], [4.262, 3.664, 19.378], [5.585, 5.666, 12.447], [8.759, 2.169, 18.815], [8.286, 3.094, 15.639], [7.539, 9.534, 8.255], [3.849, 3.198, 14.426], [2.064, 4.049, 11.543], [7.366, 5.272, 14.877], [9.656, 0.022, 14.498], [4.655, 9.154, 16.708], [1.099, 6.078, 17.232], [8.336, 7.734, 15.696], [3.787, 7.369, 16.175], [7.238, 10.277, 17.748]]}, "structure_after_r2SCAN": {"cell_angstrom": [10.5, 10.5, 29.0], "elements": "O O O O O Si O Si O O O O Si O Si O Si O Si O O O O Si O Si Si Si O Si O O O Si O Si Si O Si Si O O Si O O Si O Si O O O O O O O Si Si O O O O Si O O O O O O Si O O Si O O O O Hf O Hf Hf Hf Hf O O O O O O O Hf O O O O O O Hf O Hf Hf O O O O O O Hf O O O O Hf O Hf O O O Hf O Hf O O O O Hf O O O O O Hf Hf Hf O O Hf Hf O O Hf O Hf Hf Hf Tl Tl Tl Tl Tl Sc O O Tl O O O Sc O", "tags": "11101000101010011001111111101001000111111101001000110011101000000100001011211122222121222121112122121111212211212121222222112212221211111211211211111111111111", "positions_angstrom": [[9.9, 4.797, 15.226], [2.287, 7.788, 9.987], [0.23, 5.591, 12.889], [7.817, 4.798, 8.058], [9.928, 3.286, 12.092], [1.522, 1.25, 6.307], [5.402, 3.393, 7.801], [4.64, 0.647, 6.438], [6.613, 1.015, 12.842], [2.52, 8.545, 5.487], [3.645, 4.484, 9.788], [1.077, 5.396, 6.788], [4.262, 0.852, 9.511], [9.558, 6.74, 8.019], [8.636, 4.002, 6.902], [9.562, 1.04, 9.511], [1.584, 7.569, 14.129], [3.071, 0.876, 6.193], [10.462, 2.067, 8.66], [2.508, 6.241, 14.494], [1.592, 8.065, 12.588], [7.846, 6.964, 9.892], [2.379, 8.642, 15.07], [8.596, 3.954, 11.403], [0.707, 9.762, 10.702], [1.116, 8.218, 11.047], [5.8, 0.256, 14.011], [1.106, 8.886, 6.204], [7.349, 2.898, 11.128], [4.436, 5.568, 5.806], [0.708, 10.421, 5.744], [0.892, 3.066, 9.573], [4.964, 9.688, 5.805], [10.241, 6.297, 6.6], [1.336, 2.779, 5.702], [6.044, 2.064, 11.74], [0.764, 4.106, 12.599], [4.865, 2.911, 12.439], [6.057, 5.085, 15.732], [9.759, 0.037, 10.864], [1.562, 3.518, 13.906], [9.172, 4.725, 10.056], [2.011, 4.146, 6.334], [8.618, 9.357, 10.489], [1.316, 8.785, 7.831], [4.153, 4.334, 8.286], [3.226, 2.023, 9.857], [5.995, 3.208, 6.277], [0.04, 7.7, 5.822], [4.352, 5.691, 7.427], [10.288, 7.353, 10.722], [9.548, 0.642, 12.266], [7.597, 3.036, 6.171], [9.241, 5.176, 5.932], [3.307, 10.048, 9.506], [2.388, 3.376, 10.149], [8.744, 7.794, 11.034], [9.753, 3.099, 7.643], [8.452, 7.682, 12.586], [5.626, 4.54, 5.412], [3.855, 8.33, 7.726], [4.02, 8.399, 6.096], [4.667, 7.1, 5.36], [5.421, 1.825, 5.673], [1.115, 1.322, 7.852], [5.517, 1.059, 10.501], [2.792, 3.655, 7.687], [5.012, 0.698, 8.023], [2.661, 8.774, 8.748], [3.067, 4.83, 5.292], [7.993, 5.078, 12.355], [8.626, 5.834, 8.988], [8.97, 5.321, 17.652], [1.917, 0.508, 19.784], [1.924, 1.938, 23.464], [4.504, 9.847, 13.684], [3.678, 10.042, 19.283], [2.456, 3.441, 16.349], [7.174, 8.336, 23.037], [1.922, 5.75, 21.942], [0.173, 8.337, 23.04], [0.174, 3.085, 23.04], [7.174, 6.863, 21.649], [8.878, -0.104, 19.762], [0.173, 9.587, 21.455], [3.642, 6.208, 17.494], [0.174, 1.614, 21.65], [5.424, 7.191, 23.464], [0.174, 4.337, 21.457], [6.729, 8.546, 16.268], [8.921, 9.63, 23.411], [4.985, 8.425, 19.311], [0.656, 3.135, 18.423], [0.265, 0.409, 17.598], [8.922, 1.938, 23.463], [10.07, 8.144, 18.274], [3.674, 8.336, 23.041], [7.172, 1.613, 21.649], [8.898, 6.09, 13.881], [5.422, 5.749, 21.942], [6.911, 9.892, 14.799], [2.14, 1.176, 15.346], [5.35, 5.734, 19.772], [0.162, 7.306, 14.845], [1.923, 7.189, 23.466], [6.353, 4.658, 17.272], [5.422, 0.5, 21.939], [8.923, 7.189, 23.465], [5.526, 0.354, 19.787], [1.946, 5.704, 19.812], [3.671, 4.335, 21.458], [0.212, 4.906, 19.051], [7.173, 9.586, 21.454], [3.572, 6.892, 19.279], [3.671, 9.586, 21.456], [5.748, 6.708, 15.627], [1.921, 9.631, 23.414], [1.922, 0.5, 21.94], [0.173, 6.864, 21.65], [8.923, 0.501, 21.938], [5.423, 1.94, 23.464], [5.422, 4.381, 23.416], [4.753, 4.36, 15.074], [7.231, 7.518, 18.233], [7.173, 3.085, 23.04], [3.673, 1.613, 21.651], [3.386, 0.525, 17.514], [3.673, 6.862, 21.653], [7.171, 4.336, 21.456], [1.92, 4.38, 23.417], [7.227, 5.642, 18.831], [8.923, 5.75, 21.941], [6.89, 9.335, 19.373], [4.97, 1.33, 15.016], [8.937, 5.554, 19.935], [3.527, 10.274, 15.474], [1.732, 1.716, 17.348], [8.922, 4.379, 23.413], [2.323, 8.519, 19.063], [0.276, 9.708, 19.215], [5.424, 9.631, 23.413], [1.347, 4.855, 15.53], [9.747, 6.91, 16.823], [3.673, 3.085, 23.041], [4.121, 3.497, 19.122], [5.238, 5.379, 12.434], [8.359, 1.745, 18.243], [8.468, 2.823, 15.123], [7.527, 9.681, 8.325], [3.593, 2.834, 14.569], [2.018, 4.011, 11.561], [7.332, 4.903, 14.76], [9.647, -0.311, 14.392], [4.708, 8.897, 16.445], [0.934, 5.826, 17.262], [8.276, 7.427, 15.506], [3.837, 7.157, 15.881], [7.177, 10.021, 17.564]]}, "run_times": ["melt and quench of 2 cells with the learned potential PET-MAD, 64 runs (158 atoms): 2,250 to 5,019 s each on 4 vCPUs (AMD EPYC, Intel Xeon).", "r²SCAN relaxation, 125 runs (158 atoms): 89 to 966 s each on 16 vCPUs (AMD EPYC, Intel Xeon).", "HSE06 single point, 4 runs (158 atoms): 521 to 695 s each on 16 vCPUs (AMD EPYC, Intel Xeon)."]}